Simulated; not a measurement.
{"material": "amorphous Al₀.₆Mg₀.₄O₁.₃ on Si", "family": "amorphous insulators on silicon, germanium and other cubic channels", "design": {"channel": "Si", "host": "Al", "guest": "Mg", "share": 0.4, "nitrogen": 0}, "what": "one cell of amorphous Al₀.₆Mg₀.₄O₁.₃", "formula": "Al34Mg23O74", "method": "Quenched from the melt with the learned potential PET-MAD, which also gave the vibrations, and relaxed with its cell in r²SCAN (our DFT code). The gap with vibrations is from one snapshot, so its difference from the gap at rest is noisy. A gap is at Γ. It passes over one filled level for every 20 anions, and up to as many empty ones that are spread over fewer than ten atoms. The optical permittivity is from r²SCAN in VASP.", "check_against_measurements": {"summary": "This method failed its check, against internal photoemission from one group on 12 channels and photoemission from seven groups on silicon. Between channels, a change in the insulator's conduction edge over the channel's valence edge was 0.68 eV off (root mean square), where 0.5 was allowed and predicting no change gives 0.70. A change of insulator was 0.69 eV off for electrons, against 0.64, and 0.87 for holes, against 0.92. Without silica, both were about twice as far off as predicting no change. Against internal photoemission, the conduction edges of insulators other than silica lay 0.5 eV too low on silicon, on average, and 0.5 eV too high on germanium. Barriers for holes were 0.7 eV too high on average, and Al₂O₃'s and HfO₂'s on silicon 0.9 to 2.3 eV too high. Nine of the alloy channels weren't compared, SiGe among them. The channel's gap, which the barrier for electrons subtracts, is unchecked, as are the density, the permittivity and the bonds.", "properties": {}}, "caveats": ["By our own rule, a cell is partly crystallised if its cations' strongest Bragg peak is over half a perfect crystal's. Glassy ones have 0.15 to 0.4 of it, and some lie between.", "The hybrid's gaps of these glasses can miss those of real films by about 2 eV either way. Silica's is 9.9 eV against a measured 8.9 (Afanas'ev and Stesmans, 2000)."], "quench_ps": 13.8, "partly_crystallised": false, "density_g_cm3": 2.929, "optical_permittivity_zz": 2.711, "gap_ev": {"r2scan": 4.149, "hse06": 5.184, "dielectric_dependent_pbe0": 7.086, "dielectric_dependent_pbe0_with_vibrations": 6.652}, "cations": {"Al": {"anions_around": 4.382, "median_bond_angstrom": 1.789}, "Mg": {"anions_around": 4.522, "median_bond_angstrom": 2.024}}, "largest_force_left_ev_angstrom": 0.029, "structure_from_learned_potential": {"lattice_angstrom": [[11.455, 0.0, 0.0], [0.0, 11.455, 0.0], [0.0, 0.0, 11.455]], "sites_fractional": [["O", 0.0545, 0.611, 0.7807], ["Al", 0.5605, 0.9558, 0.2403], ["Al", 0.4468, 0.5834, 0.8496], ["Mg", 0.7124, 0.8988, 0.0299], ["O", 0.6917, 0.6199, 0.3168], ["O", 0.2805, 0.0381, 0.0283], ["O", 0.3579, 0.1492, 0.6651], ["O", 0.2018, 0.8318, 0.2693], ["Al", 0.756, 0.095, 0.5967], ["O", 0.1313, 0.4085, 0.875], ["Al", 0.7781, 0.1074, 0.1449], ["O", 0.5394, 0.7763, 0.7287], ["O", 0.3371, 0.49, 0.4618], ["Mg", 0.7849, 0.7338, 0.2283], ["O", 0.043, 0.152, 0.4753], ["O", 0.9124, 0.4677, 0.6937], ["O", 0.1591, 0.6917, 0.0837], ["Mg", 0.9063, 0.6986, 0.81], ["Al", 0.6732, 0.4685, 0.2781], ["O", 0.2967, 0.6339, 0.8831], ["O", 0.2191, 0.6861, 0.624], ["O", 0.9915, 0.3886, 0.4799], ["Mg", 0.6689, 0.1536, 0.9036], ["O", 0.7973, 0.5783, 0.9094], ["O", 0.1323, 0.0342, 0.645], ["Al", 0.1889, 0.6811, 0.7709], ["O", 0.707, 0.3682, 0.7558], ["O", 0.5669, 0.1069, 0.2748], ["Al", 0.0174, 0.9981, 0.5299], ["Al", 0.6482, 0.7336, 0.4095], ["Al", 0.0843, 0.7852, 0.1846], ["Mg", 0.0862, 0.9423, 0.7786], ["O", 0.5395, 0.2243, 0.7791], ["Mg", 0.5287, 0.2062, 0.1304], ["Mg", 0.446, 0.5274, 0.1377], ["O", 0.5518, 0.93, 0.086], ["Al", 0.6204, 0.1915, 0.4003], ["Al", 0.9665, 0.5587, 0.2965], ["O", 0.4553, 0.3761, 0.6427], ["Al", 0.2502, 0.7532, 0.9712], ["O", 0.7498, 0.4552, 0.527], ["O", 0.2152, 0.3115, 0.3658], ["Al", 0.6834, 0.597, 0.0143], ["Al", 0.4825, 0.2286, 0.6064], ["Mg", 0.3979, 0.1114, 0.3315], ["O", 0.5111, 0.4703, 0.2888], ["O", 0.3229, 0.8923, 0.6006], ["Mg", 0.2313, 0.9799, 0.1795], ["O", 0.2872, 0.2152, 0.8672], ["Al", 0.1619, 0.5443, 0.1436], ["O", 0.9573, 0.7133, 0.2432], ["O", 0.6796, 0.4775, 0.1139], ["O", 0.6942, 0.2163, 0.0734], ["Al", 0.991, 0.2625, 0.5693], ["O", 0.8561, 0.4535, 0.2636], ["Al", 0.8927, 0.5032, 0.5404], ["Mg", 0.1637, 0.4565, 0.439], ["Al", 0.3437, 0.4844, 0.6142], ["Al", 0.7343, 0.331, 0.609], ["Al", 0.1693, 0.1696, 0.3904], ["O", 0.7233, 0.075, 0.4419], ["Mg", 0.942, 0.1978, 0.8362], ["O", 0.7985, 0.1197, 0.7875], ["O", 0.4368, 0.4277, 0.8795], ["O", 0.6887, 0.9182, 0.8665], ["O", 0.0475, 0.9222, 0.1254], ["O", 0.122, 0.5453, 0.2944], ["O", 0.7042, 0.7358, 0.0812], ["O", 0.1481, 0.2616, 0.0458], ["Al", 0.8047, 0.9634, 0.7652], ["Mg", 0.806, 0.3592, 0.0897], ["O", 0.8865, 0.9959, 0.6178], ["O", 0.5626, 0.8321, 0.3302], ["Mg", 1.0, 0.0505, 0.2397], ["O", 0.6362, 0.2162, 0.5749], ["Al", 0.5726, 0.9177, 0.7666], ["O", 0.3409, 0.744, 0.4358], ["O", 0.1689, 0.8142, 0.8536], ["O", 0.8441, 0.2303, 0.5712], ["O", 0.5677, 0.6739, 0.5244], ["O", 0.5241, 0.6163, 0.9903], ["O", 0.8281, 0.0255, 0.0276], ["O", 0.6877, 0.3144, 0.3349], ["O", 0.2861, 0.4596, 0.1091], ["O", 0.6672, 0.9816, 0.6617], ["Al", 0.4232, 0.1427, 0.8357], ["O", 0.0657, 0.0763, 0.8941], ["Mg", 0.4159, 0.7461, 0.6085], ["O", 0.4908, 0.1298, 0.9809], ["Al", 0.2783, 0.0342, 0.5944], ["Al", 0.4251, 0.9784, 0.9953], ["O", 0.9241, 0.8754, 0.8274], ["O", 0.3685, 0.8318, 0.0164], ["O", 0.0804, 0.8533, 0.5108], ["Al", 0.1892, 0.1391, 0.9631], ["O", 0.1546, 0.1177, 0.2482], ["O", 0.2745, 0.0791, 0.4493], ["O", 0.0439, 0.2752, 0.7105], ["O", 0.4471, 0.9855, 0.8305], ["O", 0.911, 0.3101, 0.9618], ["Mg", 0.2152, 0.2635, 0.7195], ["Al", 0.3542, 0.8061, 0.295], ["Al", 0.2214, 0.7984, 0.5239], ["O", 0.7357, 0.9668, 0.2238], ["Mg", 0.9524, 0.7791, 0.425], ["O", 0.4135, 0.6838, 0.2177], ["Al", 0.0452, 0.3691, 0.9967], ["Al", 0.5451, 0.3859, 0.7751], ["Al", 0.6235, 0.6615, 0.6707], ["O", 0.8822, 0.1756, 0.2327], ["O", 0.407, 0.5947, 0.6954], ["O", 0.4695, 0.2211, 0.4488], ["Mg", 0.4381, 0.6021, 0.3814], ["Al", 0.0656, 0.4565, 0.744], ["O", 0.9451, 0.9659, 0.3799], ["O", 0.5995, 0.5449, 0.7755], ["Al", 0.7694, 0.5132, 0.7717], ["O", 0.3893, 0.2459, 0.2176], ["Mg", 0.2288, 0.2833, 0.1916], ["Mg", 0.2866, 0.3835, 0.948], ["Mg", 0.5063, 0.7588, 0.0887], ["O", 0.9458, 0.6097, 0.447], ["Al", 0.7918, 0.9618, 0.3695], ["Mg", 0.8613, 0.304, 0.3499], ["O", 0.7772, 0.6541, 0.6899], ["O", 0.3931, 0.9542, 0.2549], ["Mg", 0.3985, 0.3556, 0.3586], ["Mg", 0.9706, 0.9594, 0.9801], ["O", 0.0331, 0.4795, 0.097], ["O", 0.2001, 0.4288, 0.649], ["O", 0.7816, 0.8116, 0.4055]]}, "structure_after_r2scan": {"lattice_angstrom": [[11.254, -0.003, 0.177], [-0.003, 11.561, 0.11], [0.177, 0.11, 11.596]], "sites_fractional": [["O", 0.0576, 0.6199, 0.7917], ["Al", 0.5636, 0.9563, 0.2395], ["Al", 0.4474, 0.5845, 0.8483], ["Mg", 0.7153, 0.8948, 0.0167], ["O", 0.6914, 0.6237, 0.316], ["O", 0.2842, 0.04, 0.0339], ["O", 0.3583, 0.1453, 0.6651], ["O", 0.2065, 0.8313, 0.2701], ["Al", 0.75, 0.0921, 0.5937], ["O", 0.1367, 0.402, 0.8633], ["Al", 0.7768, 0.1029, 0.1423], ["O", 0.5316, 0.7708, 0.7295], ["O", 0.3344, 0.4868, 0.4598], ["Mg", 0.7813, 0.7464, 0.2266], ["O", 0.0374, 0.1484, 0.4739], ["O", 0.9199, 0.4714, 0.6962], ["O", 0.1583, 0.6912, 0.0896], ["Mg", 0.9005, 0.7032, 0.8096], ["Al", 0.6785, 0.4722, 0.2757], ["O", 0.301, 0.6427, 0.89], ["O", 0.2231, 0.7155, 0.6403], ["O", 0.9874, 0.3822, 0.4809], ["Mg", 0.6668, 0.1757, 0.897], ["O", 0.7957, 0.577, 0.9029], ["O", 0.1312, 0.0204, 0.6384], ["Al", 0.1935, 0.6925, 0.7835], ["O", 0.7063, 0.3658, 0.7645], ["O", 0.5726, 0.1085, 0.2723], ["Al", 0.0156, 0.9941, 0.5286], ["Al", 0.6431, 0.733, 0.4091], ["Al", 0.0877, 0.7857, 0.191], ["Mg", 0.0921, 0.9433, 0.7811], ["O", 0.537, 0.2284, 0.7772], ["Mg", 0.5286, 0.2025, 0.1251], ["Mg", 0.4451, 0.5287, 0.1361], ["O", 0.5583, 0.9328, 0.0861], ["Al", 0.6219, 0.1945, 0.397], ["Al", 0.9604, 0.5661, 0.3058], ["O", 0.4471, 0.3743, 0.6436], ["Al", 0.2537, 0.7575, 0.9801], ["O", 0.7472, 0.4553, 0.5467], ["O", 0.2103, 0.3128, 0.3599], ["Al", 0.6874, 0.5969, 0.0139], ["Al", 0.4773, 0.2304, 0.6021], ["Mg", 0.3998, 0.1136, 0.3298], ["O", 0.512, 0.4715, 0.2847], ["O", 0.3375, 0.9012, 0.5801], ["Mg", 0.2329, 0.9804, 0.1842], ["O", 0.2903, 0.2128, 0.8669], ["Al", 0.1557, 0.5412, 0.1392], ["O", 0.9548, 0.7177, 0.2513], ["O", 0.6873, 0.478, 0.1134], ["O", 0.6964, 0.2142, 0.0692], ["Al", 0.9909, 0.2556, 0.5719], ["O", 0.8561, 0.4603, 0.2714], ["Al", 0.8945, 0.4976, 0.5447], ["Mg", 0.1589, 0.4542, 0.4343], ["Al", 0.3403, 0.4843, 0.6105], ["Al", 0.7313, 0.3251, 0.6184], ["Al", 0.1649, 0.1713, 0.3872], ["O", 0.7208, 0.0769, 0.442], ["Mg", 0.9446, 0.1894, 0.836], ["O", 0.7975, 0.1109, 0.8007], ["O", 0.4365, 0.4298, 0.8822], ["O", 0.6923, 0.8894, 0.8564], ["O", 0.0521, 0.9213, 0.1293], ["O", 0.1147, 0.5406, 0.2888], ["O", 0.7066, 0.7346, 0.0795], ["O", 0.1524, 0.2624, 0.0421], ["Al", 0.8055, 0.9615, 0.7654], ["Mg", 0.8054, 0.3537, 0.0817], ["O", 0.8795, 0.9919, 0.6162], ["O", 0.5556, 0.8283, 0.3268], ["Mg", 0.9978, 0.0492, 0.2381], ["O", 0.6325, 0.2172, 0.5739], ["Al", 0.5698, 0.9098, 0.7675], ["O", 0.3366, 0.7377, 0.4345], ["O", 0.1703, 0.8208, 0.8683], ["O", 0.8414, 0.2245, 0.5851], ["O", 0.5652, 0.6747, 0.5272], ["O", 0.5279, 0.6156, 0.9879], ["O", 0.8317, 0.0156, 0.0329], ["O", 0.6912, 0.3188, 0.3367], ["O", 0.285, 0.4583, 0.1085], ["O", 0.6582, 0.9878, 0.6665], ["Al", 0.4249, 0.1382, 0.8322], ["O", 0.0715, 0.0735, 0.8972], ["Mg", 0.4098, 0.7436, 0.6109], ["O", 0.4955, 0.1297, 0.9762], ["Al", 0.28, 0.0375, 0.589], ["Al", 0.4298, 0.9799, 0.9981], ["O", 0.9287, 0.8775, 0.8275], ["O", 0.3737, 0.8344, 0.0218], ["O", 0.0787, 0.8515, 0.5034], ["Al", 0.1922, 0.1367, 0.9653], ["O", 0.1534, 0.1191, 0.2479], ["O", 0.2733, 0.0877, 0.4471], ["O", 0.0469, 0.2538, 0.707], ["O", 0.4478, 0.983, 0.8352], ["O", 0.9129, 0.3046, 0.9558], ["Mg", 0.2121, 0.2774, 0.7306], ["Al", 0.3617, 0.8065, 0.2968], ["Al", 0.2241, 0.8081, 0.5224], ["O", 0.7368, 0.9622, 0.2305], ["Mg", 0.9472, 0.7781, 0.43], ["O", 0.4148, 0.6831, 0.2161], ["Al", 0.0467, 0.3652, 0.9879], ["Al", 0.5392, 0.3867, 0.7729], ["Al", 0.6251, 0.664, 0.6676], ["O", 0.88, 0.1754, 0.2262], ["O", 0.3948, 0.589, 0.6978], ["O", 0.4688, 0.2241, 0.4456], ["Mg", 0.4334, 0.5995, 0.3749], ["Al", 0.0696, 0.4751, 0.746], ["O", 0.9435, 0.9664, 0.3803], ["O", 0.5966, 0.5439, 0.766], ["Al", 0.7682, 0.514, 0.7672], ["O", 0.391, 0.2472, 0.2149], ["Mg", 0.2279, 0.2843, 0.1888], ["Mg", 0.2884, 0.3771, 0.9525], ["Mg", 0.512, 0.758, 0.0875], ["O", 0.9472, 0.6085, 0.4545], ["Al", 0.7892, 0.9617, 0.3738], ["Mg", 0.867, 0.3047, 0.342], ["O", 0.7796, 0.6573, 0.6884], ["O", 0.3956, 0.9579, 0.2561], ["Mg", 0.3977, 0.3552, 0.3532], ["Mg", 0.9782, 0.9525, 0.9821], ["O", 0.0333, 0.475, 0.0832], ["O", 0.19, 0.4376, 0.6424], ["O", 0.7748, 0.8138, 0.4131]]}, "run_times": ["r²SCAN and HSE06 on the channel's crystal in our DFT code (8 atoms): 26 s on 16 vCPUs (Intel Xeon).", "melt, quench and vibrations of the glass with PET-MAD, 6 runs (131 atoms): 1,795 to 3,274 s each on 4 vCPUs (AMD EPYC, Intel Xeon).", "r²SCAN relaxation of the glass in our DFT code, 6 runs (131 atoms): 74 to 202 s each on 16 vCPUs (AMD EPYC, Intel Xeon).", "levels of the glass in our DFT code, once with HSE06 and twice with dielectric-dependent PBE0, 6 runs (131 atoms): 227 to 406 s each on 16 vCPUs (AMD EPYC).", "melt and quench of the insulator on the channel with PET-MAD, 10 runs (242 atoms): 695 to 1,437 s each on 16 vCPUs (AMD EPYC, Intel Xeon).", "r²SCAN relaxation of the stack in our DFT code, 10 runs (242 atoms): 74 to 176 s each on 16 vCPUs (AMD EPYC)."]}